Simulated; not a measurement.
{"formula": "KPrSiS4", "space_group": "P2_1", "property": "piezoelectric response", "method": {"name": "r²SCAN+rVV10, from the Berry phases and stresses of strained cells, the Born charges and the vibrations at Γ, at 0 K, with the response to a field in r²SCAN", "program": "our DFT code", "known_error": "In our tests of r²SCAN on three crystals like wurtzite, d₃₃ was 2 to 20% from the measured one, and a soft crystal's coefficients, or those whose electrons' and atoms' parts largely cancel, can be much further off; none of those tests used our PAW files with 4f in the core."}, "notes": ["The coefficients are the independent ones of one domain, in Voigt's notation, with x along a and y in the plane of a and b. e is for a held strain, and d for a free crystal. Both change sign in the inverted crystal.", "The remaining notes are on the crystal's structure and ground state.", "Pr is calculated as trivalent, with its 4f electrons held in the core, so their moment and levels are left out. Its PAW file is pslibrary's, regenerated with an added f projector that was set by agreement with VASP.", "The gap in r²SCAN+rVV10 is usually too narrow, but the 4f levels that are left out, above all Pr's and Tb's, can really lie inside a wide gap, and make the real one narrower still."], "values": {"largest_longitudinal_e_C_per_m2": 0.77, "largest_longitudinal_d_pC_per_N": 14.4, "largest_shear_d_pC_per_N": 15.6, "size_of_hydrostatic_d_pC_per_N": 9.9, "largest_longitudinal_g_mV_m_per_N": 120, "largest_thickness_coupling_k2_percent": 8.8, "largest_shear_thickness_coupling_k2_percent": 3.6, "largest_clamped_film_e31f_C_per_m2": 0.3, "largest_harvesting_figure_GPa": 1.1, "e_C_per_m2": {"e14": -0.01, "e16": -0.05, "e21": 0.17, "e22": 0.77, "e23": -0.04, "e25": -0.02, "e34": -0.05, "e36": 0.04}, "d_pC_per_N": {"d14": -1.5, "d16": -3.4, "d21": 0.0, "d22": 14.4, "d23": -4.5, "d25": -2.3, "d34": -4.5, "d36": 2.5}, "elastic_constants_GPa": {"C11": 64.7, "C12": 15.1, "C13": 15.8, "C22": 57.1, "C23": 10.3, "C33": 42.2, "C44": 11.2, "C55": 15.8, "C66": 15.2, "C15": -11.2, "C25": 0.9, "C35": 0.2, "C46": -0.9}}, "structure": {"cell": {"a": 6.523, "b": 6.617, "c": 8.574, "beta": 107.72}, "sites": [["K", "2a", 0.2223, 0, 0.4324], ["Pr", "2a", 0.2706, 0.0132, 0.9487], ["Si", "2a", 0.2864, 0.4885, 0.1879], ["S", "2a", 0.0917, 0.4878, 0.3423], ["S", "2a", 0.1018, 0.456, 0.9367], ["S", "2a", 0.4834, 0.7506, 0.2221], ["S", "2a", 0.4847, 0.75, 0.7655]], "relaxed_in": "r²SCAN+rVV10", "starting_structure": "a calculated one from the Open Quantum Materials Database"}, "ground_state": {"method": "r²SCAN+rVV10", "program": "our DFT code", "energy_above_hull_meV_per_atom": 0, "magnetic_order_without_4f_moments": "none"}, "notes_on_the_results": {"notes": ["The longitudinal e is largest in size along b, at +0.77 C/m². Of that, −0.09 comes from the electrons with the atoms held, and +0.86 from the atoms' shifts.", "A plate's most nearly longitudinal thickness vibration has a coupling k² of up to 8.8%, with the plate's normal along b. Along it, the static permittivity with the cell held is 12.2, and the stiffness against stretching is 57 GPa. A shear thickness vibration's k² is up to 3.6%, with the normal along (x, y, z) = (0.11, 0.69, 0.72). Its motion is along (x, y, z) = (0.04, −0.59, 0.80), with an e of 0.24 C/m² in size and a stiffness at zero field of 19.1 GPa. The static permittivity along that normal is 9.2.", "In a film that its substrate holds in the plane, the transverse coefficient e₃₁,f, which is the charge on its faces for a stretch in the plane, is up to 0.30 C/m² in size, with the film's normal along (x, y, z) = (−0.69, 0.53, 0.50). With that normal, e₃₁,f is +0.30 C/m² for a stretch along (x, y, z) = (0.51, 0.84, −0.19), against −0.03 for one across that. Of the +0.30, −0.05 comes from the electrons with the atoms held, and +0.35 from the atoms' shifts, to which the vibration at 165 cm⁻¹ (51% S, 38% Pr and 10% Si, by kinetic energy) gives +0.18. The harvesting figure e₃₁,f²/ε is up to 1.1 GPa, with the normal along (x, y, z) = (−0.35, 0.43, 0.83), where e₃₁,f is 0.28 C/m² in size and the film's relative permittivity is 8.0.", "In size, the largest longitudinal d is 14.4 pC/N, along b. The largest voltage coefficient g of a plate with electrodes on its faces, which is d over the free crystal's permittivity, both along its normal, is 120 mV m/N, along b. The largest shear coefficient of any cut is 15.6 pC/N in size, with the field along (x, y, z) = (0.14, 0.83, 0.53), and the shear in a plane that contains the field. The hydrostatic coefficient, which is the polarisation that an equal pressure on all sides gives, is 9.9 pC/N in size. For a field along the polar axis, in whichever sense gives the larger result, the least of the three principal strain coefficients is −4.8 pC/N."]}, "run_times": {"this_property": ["Our DFT code, r²SCAN+rVV10 finite-difference Γ-point phonons with their ground state (14 atoms, 48 k-points): 24 min on 16 vCPUs (AMD EPYC).", "Our DFT code, r²SCAN DFPT permittivity and Born charges with their ground state (14 atoms, 48 k-points, 128-point k-mesh for the field's response in a reduced basis, 384-point k-mesh for the sum of the electric susceptibility): 1.9 min on 16 vCPUs (AMD EPYC).", "Our DFT code, r²SCAN+rVV10 single point with Berry-phase polarisation, 5 runs (14 atoms, 48 k-points): 18 to 22 s each on 4 vCPUs (AMD EPYC), summing to 1.7 min.", "Our DFT code, r²SCAN+rVV10 single point with Berry-phase polarisation, 4 runs (14 atoms, 48 k-points): 10 to 13 s each on 16 vCPUs (AMD EPYC), summing to 44 s.", "Together these used 7.1 vCPU-hours."]}}